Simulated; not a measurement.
{"formula": "GeSb2Te4", "space_group": "R-3m", "property": "surface energy and band edges", "of": {"face": "(1 0 -1 4)", "termination": "Te, with Sb at 0.59 Å beneath it as cut"}, "method": {"name": "r²SCAN+rVV10 on a slab", "program": "dft"}, "notes": ["The cut parts a slightly buckled plane of atoms, and a face that ends in the whole plane can have very different values.", "The cut breaks 6.4 Sb–Te (2.99 to 3.17 Å) and 3.2 Ge–Te (2.98 Å) bonds per nm², for the two new faces together.", "The slab is bare and stoichiometric. A learned potential (PET-OMat) chose its cut and starting positions, from which r²SCAN+rVV10 relaxed it.", "The values leave out spin–orbit coupling.", "The remaining notes are on the crystal's structure and ground state.", "Without spin–orbit coupling, a narrow gap in r²SCAN+rVV10 of a compound of Sb, Te, Hg or Tl can be too wide as well as too narrow.", "With spin–orbit coupling a gap in r²SCAN+rVV10 is usually too narrow, so it needn't be nearer the real one than the gap without."], "caution": "Some of these results are doubtful; see the notes after them.", "values": {"surface_energy_J_per_m2": null, "ionisation_energy_eV": null, "electron_affinity_eV": null}, "structure": {"cell": {"a": 4.26, "c": 41.376}, "sites": [["Ge", "3a", 0, 0, 0], ["Sb", "6c", 0, 0, 0.4224], ["Te", "6c", 0, 0, 0.1302], ["Te", "6c", 0, 0, 0.2928]], "relaxed_in": "r²SCAN+rVV10", "starting_structure": "a calculated one from the Alexandria database", "slab": {"atoms": 28, "thickness_A": 13.9, "surface_cell": {"a": 4.26, "b": 14.64, "gamma": 90.0}}}, "ground_state": {"method": "r²SCAN+rVV10", "program": "dft", "energy_above_hull_meV_per_atom": 8, "magnetic_order": "none"}, "notes_on_the_results": {"notes": ["More than 3.5 Å below the face, neighbouring atoms move 0.5 Å against each other as the slab relaxes, so it may no longer be a piece of this crystal. So its figures are unreliable, and none is given as a value."], "on_the_method": {"known_error": "None applies, since it gives no value."}}, "run_times": {"this_property": ["The learned potential PET-OMat, first guess at the structure, which DFT may not use (7 atoms): 15 s on 4 vCPUs (AMD EPYC).", "The learned potential PET-OMat, screening and relaxations of candidate slabs, 3 runs (at most 128 atoms): from 35 s (1 face) to 4.9 min (15 faces) on 16 vCPUs, summing to 6.3 min.", "r²SCAN+rVV10 relaxation in a fixed cell (7 atoms, 36 k-points, cell with vacuum, 3 steps): 34 s on 4 vCPUs (AMD EPYC).", "r²SCAN+rVV10 relaxation in a fixed cell, 7 runs (cell with vacuum): from 29 s (14 atoms, 36 k-points, 3 steps) to 2.1 h (84 atoms, 15 k-points, 7 steps) on 16 vCPUs, summing to 2.7 h.", "r²SCAN+rVV10 single point, 6 runs: from 13 s (7 atoms, 16 k-points, cell with vacuum) to 2.3 min (28 atoms, 4 k-points, cell with vacuum) on 4 vCPUs, summing to 4.4 min.", "r²SCAN+rVV10 single point, 7 runs: from 26 s (7 atoms, 182 k-points) to 13 min (56 atoms, 28 k-points, cell with vacuum) on 16 vCPUs, summing to 20 min.", "r²SCAN+rVV10 single point (84 atoms, 28 k-points, cell with vacuum): 4.7 min on 32 vCPUs (AMD EPYC).", "r²SCAN+rVV10 single point with band energies, 2 runs (cell with vacuum): 16 s (14 atoms, 49 k-points, bands at 16 k-points) and 4.0 min (42 atoms, 14 k-points, bands at 15 k-points) on 16 vCPUs.", "r²SCAN+rVV10 single point with band energies (7 atoms, 100 k-points, bands at 1 k-point): 11 s on 4 vCPUs (AMD EPYC).", "r²SCAN+rVV10 single point with band energies (84 atoms, 28 k-points, bands at 14 k-points, cell with vacuum): 25 min on 32 vCPUs (Intel Xeon).", "HSE06 single point with band energies (7 atoms, 100 k-points, bands at 8 k-points): 2.6 min on 16 vCPUs (Intel Xeon).", "HSE06 single point, 2 runs (cell with vacuum): 12 s (7 atoms, 16 k-points) and 9.8 min (28 atoms, 4 k-points) on 16 vCPUs (AMD EPYC).", "HSE06 single point (56 atoms, 6 k-points, cell with vacuum): 69 min on 32 vCPUs (AMD EPYC).", "Together these used 107 vCPU-hours.", "These runs were for 4 cuts of its faces together."]}}